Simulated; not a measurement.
{"formula": "C10H18O4", "space_group": "P-1", "property": "electric field gradients and quadrupole couplings", "method": {"name": "r²SCAN+rVV10", "program": "dft", "known_error": "In our tests on 74 crystals, 83 quadrupole couplings of various elements lay typically 10% from the measured ones, and within 25% four times in five, though small ones can be far off."}, "notes": ["The gradients are for atoms at rest. Vzz is the tensor's principal value of largest size. A coupling is the size of eQVzz/h, for the isotope's tabulated quadrupole moment Q (Stone, IAEA, INDC(NDS)-0833, 2021). A site's number counts its element's sites in the structure's order.", "Our tests had no ²H. Where water or a CH₃, NH₃ or NH₄ group turns, a measured coupling is an average, and can be far smaller.", "The remaining notes are on the crystal's structure and ground state.", "In a crystal of molecules, the gap in r²SCAN+rVV10 was typically 35 to 45% narrower than by G₀W₀ in our tests."], "caution": "Some of these results are doubtful; see the notes after them.", "structure": {"cell": {"a": 4.222, "b": 7.731, "c": 8.593, "alpha": 113.41, "beta": 89.92, "gamma": 98.31}, "sites": [["C", "2i", 0.0313, 0.4939, 0.0842], ["C", "2i", 0.1892, 0.3251, 0.0644], ["C", "2i", 0.2366, 0.0974, 0.359], ["C", "2i", 0.323, 0.1311, 0.2019], ["C", "2i", 0.3614, 0.2669, 0.5232], ["H", "2i", -0.024, 0.0595, 0.3559], ["H", "2i", 0.1883, 0.5121, 0.8502], ["H", "2i", 0.1914, 0.6215, 0.1691], ["H", "2i", 0.2561, 0.3925, 0.5357], ["H", "2i", 0.241, 0.0064, 0.0858], ["H", "2i", 0.3048, 0.2352, 0.6339], ["H", "2i", 0.3376, 0.9712, 0.35], ["H", "2i", 0.378, 0.6948, 0.474], ["H", "2i", 0.4184, 0.8293, 0.8003], ["O", "2i", 0.1689, 0.2885, 0.2041], ["O", "2i", 0.3236, 0.2337, 0.9402]], "relaxed_in": "r²SCAN+rVV10", "starting_structure": "a measured one from the Crystallography Open Database"}, "values": {"sites": {"C1": {"Vzz_1e21_V_per_m2": 0.9, "asymmetry": 0.7}, "C2": {"Vzz_1e21_V_per_m2": -3.66, "asymmetry": 0.98}, "C3": {"Vzz_1e21_V_per_m2": 0.55, "asymmetry": 0.92}, "C4": {"Vzz_1e21_V_per_m2": 5.03, "asymmetry": 0.06}, "C5": {"Vzz_1e21_V_per_m2": 0.59, "asymmetry": 0.41}, "H1": {"Vzz_1e21_V_per_m2": 2.74, "asymmetry": 0.02, "isotope": "2H", "quadrupole_coupling_size_MHz": 0.189, "highest_NQR_line_MHz": 0.143}, "H2": {"Vzz_1e21_V_per_m2": 2.81, "asymmetry": 0.04, "isotope": "2H", "quadrupole_coupling_size_MHz": 0.194, "highest_NQR_line_MHz": 0.148}, "H3": {"Vzz_1e21_V_per_m2": 2.7, "asymmetry": 0.04, "isotope": "2H", "quadrupole_coupling_size_MHz": 0.187, "highest_NQR_line_MHz": 0.142}, "H4": {"Vzz_1e21_V_per_m2": 2.8, "asymmetry": 0.02, "isotope": "2H", "quadrupole_coupling_size_MHz": 0.193, "highest_NQR_line_MHz": 0.146}, "H5": {"Vzz_1e21_V_per_m2": 2.77, "asymmetry": 0.08, "isotope": "2H", "quadrupole_coupling_size_MHz": 0.191, "highest_NQR_line_MHz": 0.147}, "H6": {"Vzz_1e21_V_per_m2": 2.75, "asymmetry": 0.02, "isotope": "2H", "quadrupole_coupling_size_MHz": 0.19, "highest_NQR_line_MHz": 0.143}, "H7": {"Vzz_1e21_V_per_m2": 2.74, "asymmetry": 0.02, "isotope": "2H", "quadrupole_coupling_size_MHz": 0.19, "highest_NQR_line_MHz": 0.143}, "H8": {"Vzz_1e21_V_per_m2": 2.78, "asymmetry": 0.03, "isotope": "2H", "quadrupole_coupling_size_MHz": 0.192, "highest_NQR_line_MHz": 0.145}, "H9": {"Vzz_1e21_V_per_m2": 2.65, "asymmetry": 0.07, "isotope": "2H", "quadrupole_coupling_size_MHz": 0.183, "highest_NQR_line_MHz": 0.141}, "O1": {"Vzz_1e21_V_per_m2": 14.9, "asymmetry": 0.35, "Vzz_axis": "at 33° to its shortest bond (to C)", "isotope": "17O", "quadrupole_coupling_size_MHz": 9.21, "highest_NQR_line_MHz": 2.7}, "O2": {"Vzz_1e21_V_per_m2": -15.1, "asymmetry": 0.02, "Vzz_axis": "at 89° to its shortest bond (to C)", "isotope": "17O", "quadrupole_coupling_size_MHz": 9.36, "highest_NQR_line_MHz": 2.81}}}, "ground_state": {"method": "r²SCAN+rVV10", "program": "dft", "energy_above_hull_meV_per_atom": 116, "magnetic_order": "none"}, "notes_on_the_results": {"notes": ["By Löwdin's projections, O1's p orbital along the axis of Vzz holds 1.28 electrons, and the two across it 1.71 each on average; O2's p orbital along the axis of Vzz holds 1.82 electrons, and the two across it 1.48 each on average. These counts move charge from anions to cations, so they compare only between sites with like neighbours, and to about 0.03 electron. In our tests such counts followed large changes of a gradient, but not always those of about 10%.", "Where the asymmetry is near 1, Vzz's sign and axis say little.", "The remaining notes are on the crystal's structure and ground state.", "Its volume ends 7% smaller than in the measured structure from which it began. The calculation leaves out thermal and zero-point expansion."]}, "run_times": {"this_property": ["r²SCAN+rVV10 single point with electric field gradients (32 atoms, 180 k-points): 8 s on 16 vCPUs (AMD EPYC).", "r²SCAN+rVV10 single point (32 atoms, 180 k-points): 15 s on 16 vCPUs (AMD EPYC).", "Together these used 6.1 vCPU-minutes."]}}